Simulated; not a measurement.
{"formula": "LiTl3Mn2Br9", "space_group": "P-3m1", "property": "orbital make-up of the electronic states", "method": {"name": "r²SCAN+U+rVV10 (U = 1.7 eV on Mn), with Löwdin's projections of the states", "program": "our DFT code", "known_error": "In our tests on eleven compounds of Cr to Ni, VASP's U, which acts on other orbitals than our DFT code's, gave the d states 1 to 9 points more of the valence edge, in one made the lowest empty state another band's, and moved the d states' centre up by up to 0.4 eV and the anion's p down by up to 0.6 in the five where those were compared, while another choice of orbitals often changes a share by 10 to 60% of itself."}, "notes": ["Our DFT code projects the states on free atoms' orbitals, made orthogonal by Löwdin's method, and our own script averages over energy, so counts and shares are approximate.", "A shell's centre is the mean energy of the middle 80% of its filled states, over all its element's atoms, and its marks are the means around their 10% and 90% points. Its count includes its share of the bonds, so a formally empty shell has one too.", "Energies are from the Fermi level, and states are counted down to −12 eV, or −17 for Tl 6s, Tl 6p and Br 4p. A shell may have gaps between its marks, so its centre is a mean and needn't be a level. Weight in a distant band can pull a mark far out, and the centre too.", "The U lowers the filled states of the shell that it acts on and raises the empty ones, so these figures depend on its size.", "Densities of states are of both spins, and are converged to about 5%, except beside narrow peaks and in dips. Those at the Fermi level are averaged over about 0.1 eV, so beside a steep edge they take in its tail.", "The rest of the states lies in shells that aren't named, such as most elements' outer s, or in no orbital, as between the atoms. Most metals' empty p shells aren't projected on, so their neighbours' counts and shares take in part of that weight.", "These states are calculated without spin–orbit coupling, which would split Br 4p and Tl 6p.", "The remaining notes are on the crystal's structure and ground state.", "r²SCAN+U+rVV10 can choose the wrong magnetic order, or give one to a crystal that really has none."], "caution": "The crystal's structure or ground state is in some doubt; see the notes after the results.", "values": {"filled_shells": {"Tl 6s": {"electrons_per_atom": 2.0, "centre_eV": -3.84, "lower_mark_eV": -4.8, "upper_mark_eV": -1.3}, "Tl 6p": {"electrons_per_atom": 0.7, "centre_eV": null, "lower_mark_eV": null, "upper_mark_eV": -1.3}, "Mn 3d": {"electrons_per_atom": 5.2, "centre_eV": -3.92, "lower_mark_eV": -4.9, "upper_mark_eV": -1.7}, "Br 4p": {"electrons_per_atom": 5.5, "centre_eV": -2.02, "lower_mark_eV": -4.2, "upper_mark_eV": -0.8}}, "states_at_the_fermi_level_per_eV_per_atom": 0.12, "mean_states_per_eV_per_atom_in_ranges_from_the_fermi_level": {"−1.5 to 0 eV": 1.05, "−0.3 to 0 eV": 0.1, "0 to 0.3 eV": 0.21, "0 to 1.5 eV": 0.044}, "shares_at_the_fermi_level_percent": {"Br 4p": 73, "Mn 3d": 25, "the rest": 2}, "states_at_the_fermi_level_per_eV_per_atom_of_its_element": {"Tl 6s": 0.0, "Tl 6p": 0.001, "Mn 3d": 0.22, "Br 4p": 0.14}}, "structure": {"cell": {"a": 7.348, "c": 9.04}, "sites": [["Li", "1a", 0, 0, 0], ["Tl", "1b", 0, 0, 0.5], ["Tl", "2d", "1/3", "2/3", 0.1441], ["Mn", "2d", "1/3", "2/3", 0.6727], ["Br", "3f", 0.5, 0, 0.5], ["Br", "6i", 0.1671, 0.8329, 0.8294]], "relaxed_in": "r²SCAN+U+rVV10 (U = 1.7 eV on Mn)", "starting_structure": "a calculated one from the Alexandria database"}, "ground_state": {"method": "r²SCAN+U+rVV10", "program": "our DFT code", "energy_above_hull_meV_per_atom": 62, "magnetic_order": "ferromagnetic"}, "notes_on_the_results": {"notes": ["Part of Tl 6p lies far down, among the s bands, which pull its lower mark down to −14.5 eV, and can pull its centre too, which comes out at −4.28 eV, so neither is given as a value.", "Within 1.5 eV of the Fermi level the density of states, per eV and atom and averaged over about 0.1 eV, is highest (2.29) at −1.10 eV. It stays above half of that from −1.53 to −0.88 eV, which reaches beyond those 1.5 eV. Within 1.5 eV of the Fermi level it is lowest (0.000) at the upper end of that range.", "The remaining notes are on the crystal's structure and ground state.", "The electrons with a U may settle in several states, and this is the lowest that a search found in this cell.", "The ground state's Fermi level lies about 0.3 eV below a gap of about 2.8 eV, with 1 hole between them for every 15 atoms.", "The crystal comes out as a metal with its U, which suits insulators: a U favours moments, and an order of charges or orbitals that would open a gap can be missed."]}, "run_times": {"this_property": ["Our DFT code, r²SCAN+U+rVV10 single point with density of states (15 atoms, 144 k-points, 968-point k-mesh for the density of states, spin-polarised): 1.9 min on 16 vCPUs (Intel Xeon)."]}}